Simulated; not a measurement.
{"formula": "InNb4Te4Se4", "space_group": "R3m", "property": "relaxed structure and formation energy", "method": {"name": "r²SCAN+rVV10", "program": "dft", "known_error": "On compounds with a large volume per atom in our tests, it missed measured formation enthalpies by 0.06 eV per atom and volumes by 1.7% on average. Its competing phases and elements may have used any of our builds. Put on one zero, their energies agreed within 0.13 meV per atom in nine of ten, but about one magnetic run in fifty ended in another state."}, "notes": ["A learned potential took the relaxation's first steps, and DFT finished it. No distortion of lower symmetry was looked for, except any that an order of spins or orbitals brings, so the crystal may be unstable against one.", "The values with spin–orbit coupling rest on a further run, with no atom moved and the spins started along c. All the others leave it out.", "The hull is built from a list of measured and predicted phases of these elements, in the same method. Most of those were relaxed by a learned potential and then loosely by DFT, which in a few left the potential's cell as it was.", "In our tests the cohesive energies of 22 transition metals missed by 0.4 eV per atom on average, and a compound carries its elements' errors in proportion.", "A label such as Nb1 counts that element's sites, in the structure's order.", "The formation energy is relative to fcc In, bcc Nb, trigonal Te and trigonal Se.", "Our list of phases has no other structure of this formula, so none was compared.", "Without a U, the gap in r²SCAN+rVV10 of a compound with moments on an open d shell can be several times too narrow.", "r²SCAN+rVV10 can choose the wrong magnetic order, or give one to a crystal that really has none."], "caution": "Some of these results are doubtful; see the notes after them.", "structure": {"cell": {"a": 7.802, "c": 19.55}, "sites": [["In", "3a", 0, 0, 0], ["Nb", "3a", 0, 0, 0.3922], ["Nb", "9b", 0.2074, 0.7926, 0.1954], ["Te", "3a", 0, 0, 0.1372], ["Te", "9b", 0.1847, 0.8153, 0.9468], ["Se", "3a", 0, 0, 0.6261], ["Se", "9b", 0.1685, 0.8315, 0.4497]], "relaxed_in": "r²SCAN+rVV10", "before_relaxation": {"source": "a calculated one, made by putting other elements into a structure from the Materials Project or the Crystallography Open Database and relaxing it with the learned potential PET-OMat", "space_group": "F-43m", "cell": {"a": 11.229}, "sites": [["In", "4a", 0, 0, 0], ["Nb", "16e", 0.4023, 0.4023, 0.4023], ["Te", "16e", 0.1408, 0.1408, 0.1408], ["Se", "16e", 0.6278, 0.6278, 0.6278]]}}, "values": {"formation_energy_eV_per_atom": -0.764, "energy_above_hull_meV_per_atom": 20, "cohesive_energy_eV_per_atom": 4.65, "band_gap_eV": 0.44, "gap_is_direct": false, "least_direct_gap_eV": 0.6, "density_g_per_cm3": 6.35, "volume_Å3_per_atom": 26.42, "magnetic_order": "ferromagnetic", "kind_of_order_is_decided_in_this_method": false, "net_moment_μB_per_formula_unit": 1.0, "formation_energy_with_spin_orbit_eV_per_atom": -0.76, "band_gap_with_spin_orbit_eV": 0.41, "dimensions_of_bonding": 3, "is_polar": true, "nearest_neighbours_Å": {"Nb–Se": 2.54, "In–Te": 2.68}, "neighbours": {"In": "4 Te (1 at 2.68 and 3 at 2.70 Å) [InTe₄ tetrahedron, angles 106 to 113°]", "Nb1 and Nb2": "3 Se at 2.54 to 2.57 Å, 3 Te at 2.97 to 3.02 Å and 3 Nb at 2.95 to 3.17 Å [NbSe₃Te₃ octahedron, angles 70 to 108°]", "Te1 and Te2": "1 In at 2.68 to 2.70 Å and 3 Nb at 2.97 to 3.02 Å", "Se1 and Se2": "3 Nb at 2.54 to 2.57 Å"}, "lowest_mixture_of_other_formulas": [{"formula": "Nb5Se8", "space_group": "P6_3/mmc", "share_of_atoms": 0.5, "formation_energy_eV_per_atom": -1.054, "structure_is_by_analogy": true}, {"formula": "NbTe2", "space_group": "C2/m", "share_of_atoms": 0.346, "formation_energy_eV_per_atom": -0.547, "structure_is_from": "the Materials Project"}, {"formula": "InTe", "space_group": "R3m", "share_of_atoms": 0.154, "formation_energy_eV_per_atom": -0.439, "structure_is_by_analogy": true}], "energy_above_that_mixture_meV_per_atom": 20}, "notes_on_the_results": {"notes": ["The crystal's relaxation began in space group F-43m with 13 atoms in the primitive cell, and didn't keep that symmetry.", "Through its 4 Te, In shares corners with 12 Nb. Through its 3 Te and 3 Se, each Nb shares edges with 6 Nb, and corners with 3 In.", "The magnetic order is undecided, since the orders that were compared may have ended in different structures or states.", "The band gap runs from the top of the valence bands at a point near k = (0.14, 0, 0.57) in the majority spin to the bottom of the conduction bands at the zone-boundary point k = (0, 0.5, 1) in the other. The least direct gap within one spin lies at a point near k = (0, 0.28, 0.83). Here k is in the reciprocal axes of the conventional cell."]}, "run_times": {"relaxation_and_ground_state": ["The learned potential PET-MAD, first guess at the structure, which DFT may not use (13 atoms): 17 s on 4 vCPUs (Intel Xeon).", "r²SCAN+rVV10 single point, 10 runs (13 atoms): from 12 s (5×5×5 k-mesh, light settings) to 69 s (4×4×4 k-mesh, spin-polarised, light settings) on 4 vCPUs (AMD EPYC), summing to 4.3 min.", "r²SCAN+rVV10 single point, 11 runs (spin-polarised): from 13 s (13 atoms, 5×5×5 k-mesh) to 73 s (26 atoms, 64 k-points, light settings) on 16 vCPUs (AMD EPYC), summing to 4.7 min.", "r²SCAN+rVV10 relaxation, 6 runs (spin-polarised): from 11 s (13 atoms, 5×5×5 k-mesh, 2 steps) to 56 s (26 atoms, 64 k-points, 6 steps) on 16 vCPUs, summing to 3.1 min.", "r²SCAN+rVV10 single point (13 atoms, 4×4×4 k-mesh, spin-polarised, light settings): 9.9 min on 4 vCPUs (AMD EPYC).", "r²SCAN+rVV10 single point with band energies, 4 runs (13 atoms, spin-polarised): from 16 s (50 k-points, bands at 15 k-points) to 45 s (128 k-points, bands at 61 k-points) on 16 vCPUs (AMD EPYC), summing to 2.2 min.", "r²SCAN+rVV10+SOC single point with band energies (13 atoms, 50 k-points, bands at 15 k-points): 37 s on 16 vCPUs (AMD EPYC).", "Together these used 3.8 vCPU-hours."]}}